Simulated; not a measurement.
{"formula": "CdTeO4", "space_group": "P2/c", "property": "effective masses", "method": {"name": "r²SCAN without spin–orbit coupling or phonons, as the bare bands' conductivity masses, averaged over each edge's carriers at 300 K", "program": "The DFT code and BoltzTraP2 26.3.1"}, "notes": ["A carrier's mass is the harmonic mean over directions.", "The distance to the next band is the least at one k-point, among the states within 0.1 eV of the edge.", "Coordinates of k are in the reciprocal axes of the conventional cell.", "The remaining notes are on the crystal's structure and ground state.", "The gap of an oxide of Zn, Cd, In or tetravalent Sn in r²SCAN is often half the real one."], "caution": "Some of these results are doubtful; see the notes after them.", "values": {"electron_mass_mₑ": 0.27, "electron_masses_by_direction_mₑ": {"at 19° from [101]": 0.23, "along b": 0.28, "at 21° from [10−1]": 0.32}, "electron_density_of_states_mass_mₑ": 0.27, "effective_density_of_conduction_states_at_300_K_per_cm3": 3.4e+18, "conduction_bottom_at": "Γ", "distance_to_the_next_conduction_band_eV": 3.2, "hole_mass_mₑ": 2.2, "hole_masses_by_direction_mₑ": {"along c": 1.7, "normal to the bc plane": 2.2, "along b": 3.2}, "hole_density_of_states_mass_mₑ": 2.0, "effective_density_of_valence_states_at_300_K_per_cm3": 7.3e+19, "valence_top_at": "zone-boundary point k = (0.5, 0, 0)", "distance_to_the_next_valence_band_eV": 0.29}, "structure": {"cell": {"a": 5.055, "b": 5.862, "c": 5.186, "beta": 94.43}, "sites": [["Cd", "2e", 0, 0.1726, 0.25], ["Te", "2f", 0.5, 0.6577, 0.25], ["O", "4g", 0.2537, 0.1349, 0.612], ["O", "4g", 0.2969, 0.4044, 0.0555]], "relaxed_in": "r²SCAN", "starting_structure": "a calculated one, made by putting other elements into a structure from the Materials Project or the Crystallography Open Database and relaxing it with the learned potential PET-OMat"}, "ground_state": {"method": "r²SCAN", "program": "dft", "energy_above_hull_meV_per_atom": 12, "magnetic_order": "none"}, "notes_on_the_results": {"notes": ["The gap of these bands, 1.29 eV, is well under HSE06's with spin–orbit coupling, 2.32, so a light band's mass is probably too light.", "The remaining notes are on the crystal's structure and ground state.", "The crystal lies 12 meV per atom above another structure of this formula, one built by analogy with a form of CaTeO₄, in space group Pbcn."], "on_the_method": {"known_error": "These bands' gap is far from HSE06's, which our tests don't cover, and a light band's mass can then be off by a factor of two or more."}}, "run_times": {"this_property": ["r²SCAN single point with band energies (12 atoms, 60 k-points, bands at 102 k-points): 13 s on 4 vCPUs (AMD EPYC).", "r²SCAN single point with band energies, 4 runs (12 atoms, 60 k-points): from 9 s (bands at 247 k-points) to 15 s (bands at 320 k-points) on 16 vCPUs (AMD EPYC), summing to 45 s.", "BoltzTraP2, band interpolation and Boltzmann transport (12 atoms, 4 bands, 605 irreducible k-points): 5 s on 4 vCPUs (AMD EPYC).", "Together these used 13 vCPU-minutes."]}}